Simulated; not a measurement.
{"what": "Modifying a surface, as before an etch: NH₂ replaced by F, on AlN(10-10), with one NH₂ on each top Al and one H on each top N", "coverage": "6 exchanges in the cell, which is 6.5 per nm², or 1 for each (1×1) cell of the unreconstructed face", "series": "The coverage changes, through 1, 2, 4 and 6 in the cell.", "method": "Plane-wave PAW DFT in our DFT code, with a smooth cutoff centred on 570 eV, a Γ-centred 2×2 mesh, a dipole correction, and Gaussian smearing of 0.02 eV, extrapolated to zero. Slabs and gases were relaxed in r²SCAN+rVV10. RPBE, rev-vdW-DF2 and HSE06 are single points on the r²SCAN+rVV10 structures and lattice, and of those only rev-vdW-DF2 has dispersion. The cell keeps the untreated lattice, so a modified layer can be strained. Energies have no zero-point, thermal or spin–orbit terms, and none is a barrier. Each slab's energy had a search for lower electronic states, spin-polarised ones included (a lighter one in HSE06). Each gas is the lowest of a few shapes, in each functional's own lowest spin, which needn't be the measured ground state.", "starting_surface": "Al₄₈H₃₆N₆₀, over 92.6 Å². The slab was cut from the bulk crystal, with 4 bilayers and the same ending on its back. That and the lowest 2 bilayers are held. The best arrangements from annealing with the learned potential PET-MAD-S were at most 0.01 eV lower in DFT.", "search": "Basin hopping with short anneals, on the learned potentials PET-MAD-XS and PET-MAD-S (1.6), which have no spin, tried 13,463 structures, with the added atoms on the surface, in its bonds and beneath it. The lowest structures on like materials, from other starting surfaces and with other added elements were also tried here, first on a learned potential. The surface's own atoms could move, but none was added or lost beyond the exchange, which fixes only the net composition. A structure didn't count if a molecule had come off (but for a hydride that hydrogen bonds hold), if two like added atoms had bonded, if one lay among the held atoms, or if it stood over 6 Å above the starting top. DFT calculated 4 of them and relaxed 2, with PET-MAD-S choosing the optimiser's steps. The lowest in this cell needn't be the real surface's form, nor one that it can reach.", "known_errors": "This surface's values haven't been checked against measurements. On elemental metals, r²SCAN+rVV10 overbound 14 measured adatoms by a mean 12% of their bonds (0.41 eV), and RPBE erred by 5%. Against nine measured enthalpies of reactions among main-group gases, the bare electronic energies were off by a mean 2% (0.16 eV) in r²SCAN+rVV10, 8% in RPBE, 5% in rev-vdW-DF2 and 2% in HSE06. Against four of tungsten's fluorides, which also lack spin–orbit coupling, r²SCAN+rVV10 overbound by a mean 7% (0.9 eV). Removal energies haven't been checked against measurements, and aren't etch rates. They can jump by several eV between coverages, with how well the hole heals. Of about 1,600 whose remaining atoms another calculation also reached, a fifth were over 10% lower with the rest in its lowest known form. RPBE's removal energies can be far below the others'. In one test each on Si, TiN and HfO₂, relaxing the slabs in RPBE at its own volume raised them by 1, 5 and 19% (up to 0.65 eV), which closed under a fifth of that difference. A second search, twice as hard and from another seed, ended over 0.05 eV a cell above or below the first in 3 of 78 plain overlayers, and in 33 of 76 rebuilt layers. Those 33 differed by a median 3% of the mean reaction energy (0.04 eV), and four by over 10%. On the same structures and one k-point, VASP differed from our DFT code by a mean 0.7% in both 173 reaction energies (0.01 eV) and 100 removal energies (0.03 eV).", "lowest_structure_in_r²SCAN+rVV10": "The added atoms lie on the surface, and break none of its back bonds.", "reaction_energies_eV (negative is downhill)": [{"reaction": "NH₂(surface) + HF(g) → F(surface) + NH₃(g)", "mean_from_the_starting_surface": {"r²SCAN+rVV10": -1.24, "RPBE": -1.34, "rev-vdW-DF2": -1.17, "HSE06": -1.26}, "methods_on_its_sign": "they agree", "mean_from_4_to_6_in_the_cell": {"r²SCAN+rVV10": -1.01, "RPBE": -1.09, "rev-vdW-DF2": -0.93, "HSE06": -1.01}}, {"reaction": "NH₂(surface) + 1/2 F₂(g) → F(surface) + 1/2 N₂(g) + H₂(g)", "mean_from_the_starting_surface": {"r²SCAN+rVV10": -3.06, "RPBE": -3.23, "rev-vdW-DF2": -3.04, "HSE06": -3.06}, "methods_on_its_sign": "they agree"}], "taking_off_an_atom": {"about": "The energy to take one atom of the surface into the gas, alone or with ligands from within 5 Å. PET-MAD-S ranked up to 12 unlike atoms that have enough within that reach, mostly with only their own and the nearest others, and DFT relaxed what the easiest of those left behind. That had no further search, so each value is an upper bound on its reaction's energy in this cell. A lone atom was taken from a modified site. Bonds and moves are net changes, since a like atom can drop into the hole. Only these products were tried.", "from_this_surface": [{"leaves_as": "AlF₃(g)", "its_unpaired_electrons_in_r²SCAN+rVV10": 0, "energy_eV": {"r²SCAN+rVV10": 7.87, "RPBE": 6.21, "rev-vdW-DF2": 7.23, "HSE06": 7.2}, "methods_on_the_sign": "they agree", "bonds_cut": {"Al–N": 3, "Al–F": 2}, "its_ligands": "It had 1 of its 3 ligands, and took 2 from other atoms.", "atoms_tried": 2, "largest_move_of_the_rest_Å": 0.58}]}, "the_modified_layer": {"about": "All in r²SCAN+rVV10, as means over each group. For the surface's own atoms, two numbers are the values before and after the modification. Bonds are judged by distance. A back bond joins two of the starting surface's atoms, other than H and terminal groups, and counts as broken once it's 25% longer or another atom has gone into it. ICOHP (more negative for a stronger covalent bond, and not a bond energy) and the bond order ICOBI come from our DFT code's own, still provisional projection, and compare only between bonds of the same elements. Bader's charges are left out where their basins are in doubt. Löwdin's depend on the projection, and show only trends.", "added_atoms": [{"atoms": "6 F, bonded to 1 Al", "height_over_those_Å": 1.55, "Bader_charge_e": -0.88, "Löwdin_charge_e": -0.53, "F–Al": {"length_Å": 1.663, "ICOHP_eV": -7.71, "ICOBI": 0.62}}], "lowest_and_highest_added_atom_over_the_starting_top_Å": [-0.98, -0.98], "mean_distance_to_the_nearest_like_added_atom_Å": {"F": 3.1}, "the_surface's_atoms": [{"atoms": "6 Al, bonded to 1 F of the added atoms", "rise_Å": -0.04, "Bader_charge_e": [2.51, 2.53], "change_of_Löwdin_charge_e": 0.14, "back_bonds_an_atom": {"before": 3.0, "kept": 3.0}, "kept_back_bonds": {"to": "N", "length_Å": [1.898, 1.889], "ICOHP_eV": [-5.41, -5.44], "ICOBI": [0.58, 0.575]}}], "broken_back_bonds_in_the_cell": 0}, "levels_eV": {"about": "The edges are the highest filled and lowest empty levels on the mesh, from the vacuum over the top face. The whole slab's are often states of its untreated back, so the upper half's take only levels with a third or more of their weight above about the starting slab's middle, and can jump by 1 eV or more as a level crosses that share. They are a thin slab's, which may be surface states, and aren't the bulk's ionisation energy or electron affinity.", "edges": {"r²SCAN+rVV10": {"before": {"whole_slab": [-5.29, -1.14], "upper_half": [-5.29, -1.14]}, "after": {"whole_slab": [-7.79, -3.57], "upper_half": [-8.55, -3.04]}}, "HSE06": {"before": {"whole_slab": [-5.93, -1.02], "upper_half": [-5.93, -1.02]}, "after": {"whole_slab": [-8.51, -3.54], "upper_half": [-9.18, -2.97]}}}, "rise_of_the_vacuum_level_over_the_held_atoms'_potential": {"r²SCAN+rVV10": 2.49, "RPBE": 2.42, "rev-vdW-DF2": 2.44, "HSE06": 2.57}}, "other_structures": {"others_that_r²SCAN+rVV10_relaxed_to_within_0.01_to_0.2_eV_a_cell": 0, "some_with_other_sites_or_bonds (which needn't be the next lowest)": [{"r²SCAN+rVV10_energy_above_this_one_eV_a_cell": 1.27, "added_atoms": "6 F bonded to 1 Al. Broken bonds of the surface's own: 2. New ones: 2."}]}, "structure": {"about": "Relaxed in r²SCAN+rVV10, in Cartesian Å, and without its 96 deepest atoms.", "cell": [[10.556, 0.0, 0.0], [-4.685, 8.773, 0.0], [0.0, 0.0, 34.0]], "added": ["F 0.49 2.38 15.06", "F 0.89 8.22 15.06", "F 8.31 0.91 15.06", "F 3.23 3.84 15.06", "F 5.97 5.30 15.06", "F -1.85 6.76 15.06"], "others": ["H 1.49 0.50 14.42", "H -0.85 4.89 14.42", "H 4.23 1.97 14.42", "H 1.89 6.35 14.42", "H 6.97 3.43 14.42", "H 4.62 7.81 14.42", "Al 0.61 8.75 13.51", "Al 8.03 1.44 13.51", "Al 2.95 4.36 13.51", "Al 5.69 5.83 13.51", "Al -2.13 7.29 13.51", "Al 0.21 2.90 13.51", "N 4.40 1.65 13.46", "N 7.14 3.11 13.46", "N 2.06 6.03 13.46", "N 4.80 7.49 13.46", "N -0.68 4.57 13.46", "N 1.66 0.18 13.46", "Al -2.35 4.40 12.60", "Al 0.39 5.87 12.60", "Al 3.13 7.33 12.60", "Al 2.73 1.48 12.60", "Al 5.47 2.94 12.60", "Al -0.01 0.02 12.60", "N -0.50 7.52 12.59", "N 6.93 0.21 12.59", "N 1.85 3.13 12.59", "N 4.58 4.60 12.59", "N -3.23 6.06 12.59", "N -0.89 1.67 12.59"]}, "second_code": {"method": "r²SCAN+rVV10 single points on the same structures, in our DFT code and in VASP (600 eV), in eV. Both use one k-point, so they compare the codes and aren't converged values.", "NH₂(surface) + HF(g) → F(surface) + NH₃(g)": {"our DFT code": -1.24, "VASP": -1.23}, "taking off AlF₃(g)": {"our DFT code": 7.87, "VASP": 7.96}}, "run_times": ["r²SCAN+rVV10 relaxation of the starting surface in our DFT code, with other functionals' single points (144 atoms): 499 s on 16 vCPUs (AMD EPYC).", "r²SCAN+rVV10 relaxations of a gas in our DFT code, with other functionals' single points, 6 runs (2 to 4 atoms): 29 to 1,851 s each on 8 vCPUs (AMD EPYC).", "relaxations with the treatment undone, on the learned potential PET-MAD-S (1.6): 604 s on 16 vCPUs (AMD EPYC).", "HSE06 single points in our DFT code, from r²SCAN+rVV10's states, 2 runs (132 to 144 atoms): 369 to 920 s each on 32 vCPUs (AMD EPYC 9755, Intel Xeon).", "basin hopping on the learned potentials PET-MAD-XS and PET-MAD-S (1.6), 2 runs (132 atoms): 2,551 to 5,171 s each on 16 vCPUs (AMD EPYC, Intel Xeon).", "r²SCAN+rVV10 relaxations of a coverage's candidates in our DFT code, with other functionals' single points (132 atoms): 816 s on 16 vCPUs (Intel Xeon).", "relaxations with a learned potential, and not DFT, 3 runs (132 atoms): 1 s each on one shared H100.", "r²SCAN+rVV10 relaxations of the surfaces that products leave behind, in our DFT code, with other functionals' single points (128 atoms): 443 s on 16 vCPUs (Intel Xeon).", "single point with r²SCAN+rVV10 in our DFT code, 3 runs (128 to 144 atoms): 33 to 100 s each on 16 vCPUs (AMD EPYC, Intel Xeon)."]}